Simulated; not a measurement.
{"formula": "Ca2Au9Bi", "space_group": "R-3m", "property": "electric field gradients and quadrupole couplings", "method": {"name": "r²SCAN", "program": "dft", "known_error": "These runs use's own PAW data, which differ from the ground state's."}, "notes": ["Spin–orbit coupling is left out, which can move the gradients at and beside Au and Bi. In our tests it moved some heavy elements' by next to nothing, and Bi's in Bi₂Se₃ by over half."], "structure": {"cell": {"a": 5.651, "c": 27.186}, "sites": [["Ca", "6c", 0, 0, 0.365], ["Au", "3a", 0, 0, 0], ["Au", "6c", 0, 0, 0.1669], ["Au", "18h", 0.1638, 0.8362, 0.7476], ["Bi", "3b", 0, 0, 0.5]], "relaxed_in": "r²SCAN", "starting_structure": "a calculated one from the Alexandria database"}, "values": {"sites": {"Ca": {"Vzz_1e21_V_per_m2": 0.25, "asymmetry": 0.0, "isotope": "43Ca", "quadrupole_coupling_size_MHz": 0.247, "highest_NQR_line_MHz": 0.053}, "Au1": {"Vzz_1e21_V_per_m2": -29.8, "asymmetry": 0.0, "isotope": "197Au", "quadrupole_coupling_size_MHz": 395, "highest_NQR_line_MHz": 197}, "Au2": {"Vzz_1e21_V_per_m2": -13.1, "asymmetry": 0.0, "isotope": "197Au", "quadrupole_coupling_size_MHz": 173, "highest_NQR_line_MHz": 86.5}, "Au3": {"Vzz_1e21_V_per_m2": -23.0, "asymmetry": 0.78, "isotope": "197Au", "quadrupole_coupling_size_MHz": 304, "highest_NQR_line_MHz": 167}, "Bi": {"Vzz_1e21_V_per_m2": -50.9, "asymmetry": 0.0, "Vzz_axis": "along c", "isotope": "209Bi", "quadrupole_coupling_size_MHz": 519, "highest_NQR_line_MHz": 86.5}}}, "ground_state": {"method": "r²SCAN", "program": "dft", "energy_above_hull_meV_per_atom": 55, "magnetic_order": "none"}, "notes_on_the_results": {"notes": ["The gradients are for atoms at rest. Vzz is the tensor's principal value of largest size. A coupling is the size of eQVzz/h, for the isotope's tabulated quadrupole moment Q (Stone, IAEA, INDC(NDS)-0833, 2021, and for Bi arXiv:2503.19488). A site's number counts its element's sites in the structure's order.", "By Löwdin's projections in the DFT code, Bi's p orbital along the axis of Vzz holds 1.30 electrons, and the two across it 1.10 each on average. These counts move charge from anions to cations, so they compare only between sites with like neighbours, and to about 0.03 electron. In our tests such counts followed large changes of a gradient, but not always those of about 10%.", "The gradient at Au1, Au2 and Au3 is less sure than the known error says. Those of linear gold(I) were 11 to 38% too small, and those of square-planar gold(III) up to 1.9 mm/s off, most of all where the measured one is near zero.", "At Ca, Au1, Au2 and Au3, a coarser mesh of k-points may change the gradient by up to a quarter, or by 0.04 × 10²¹ V/m² where it is small."]}, "run_times": {"this_property": ["r²SCAN single point with electric field gradients (12 atoms, 864 k-points): 78 s on 4 vCPUs (Intel Xeon).", "r²SCAN single point with electric field gradients on a coarser k-mesh as a check (12 atoms, 392 k-points): 47 s on 4 vCPUs (Intel Xeon).", "r²SCAN single point (12 atoms, 392 k-points): 67 s on 4 vCPUs (Intel Xeon).", "Together these used 13 vCPU-minutes."]}}